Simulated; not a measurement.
{"formula": "RuGa2", "space_group": "Fddd", "property": "quasiparticle band gap", "method": {"name": "G₀W₀ from HSE06 with the DFT code's correction for the incomplete basis, without phonons or spin–orbit coupling, but for the values that name the coupling", "program": "The DFT code, with the basis correction from", "known_error": "In our tests on 16 compounds of Ru, Pd, Os or Pt, G₀W₀ from HSE06 with the basis correction and the self-energy's diagonal alone missed 11 measured band gaps by 0.3 eV on average (by 53% in the median) and by 0.7 at worst, and was too wide in 10 and too narrow in 1. It lay from 0.14 eV above to 1.04 eV above the 5 measured optical gaps, which excitons can lower, and differed from them by 27% in the median. Spin–orbit coupling was included in 3 of those tests."}, "notes": ["For the gap with spin–orbit coupling, each band edge is moved as the coupling moves it in r²SCAN.", "Coordinates of k are in the reciprocal axes of the conventional cell."], "structure": {"origin_choice": 2, "cell": {"a": 4.726, "b": 8.186, "c": 8.682}, "sites": [["Ru", "8a", 0.125, 0.125, 0.125], ["Ga", "16f", 0.125, 0.4556, 0.125]], "relaxed_in": "r²SCAN", "starting_structure": "a calculated one from the Materials Project"}, "values": {"band_gap_eV": 0.55, "gap_type": "indirect", "valence_top_at": "Γ", "conduction_bottom_at": "near k = (0.67, 0, 0)", "least_direct_gap_eV": 1.38, "least_direct_gap_at": "near k = (0, 0, 0.56)", "numerical_error_eV": 0.25, "quasiparticle_weight_at_valence_top": 0.81, "quasiparticle_weight_at_conduction_bottom": 0.75, "gap_between_the_same_states_in_HSE06_eV": 0.59, "gap_between_the_same_states_with_bare_exchange_eV": 4.4, "band_gap_with_spin_orbit_eV": 0.55, "least_direct_gap_with_spin_orbit_eV": 1.38}, "measured": ["The measured band gap is 0.36 eV, above 500 K, from the activation of resistivity, on a polycrystal, taken here to be of the form with space group Fddd (Takagiwa et al., Materials Transactions, 2010).", "A measured gap includes the effects of vibrations and of spin–orbit coupling, which usually narrow it, and an optical one is lower again by the exciton's binding. Where the gap is indirect, a value that isn't said to be direct or indirect may be the lowest direct gap.", "Measured: band gap 0.42 eV.", "Measured: optical gap 0.85 eV (298 K)."], "ground_state": {"method": "r²SCAN", "program": "dft", "energy_above_hull_meV_per_atom": 0, "band_gap_eV": 0.27, "magnetic_order": "none"}, "notes_on_the_results": {"notes": ["On 216 k-points, with the screening and the empty bands cut off at 100 eV, G₀W₀'s gap is an unconverged 1.10 eV between the final edge states. Extrapolating the mesh, from 125 and 216 points, changes that by −0.01 eV. The DFT code's own correction for the incomplete basis, taken from two further runs on that finer mesh, one without it and one with it and with the program's own choice of bands and screening cutoff, changes it by −0.54 eV. The numerical error is about ±0.25 eV, mostly from the basis. The basis's share of that error isn't measured for this crystal, but is taken as 40% of the correction, and at least 0.25 eV.", "The compact d levels of Ru converge very slowly with the basis in GW, so where they form a band edge, the gap rests on the DFT code's correction for that basis, and may be off by a few tenths of an eV. Its accuracy isn't established for Ru, where the error may be larger.", "Spin–orbit coupling changes r²SCAN's gap by under 0.02 eV.", "As is usual, this G₀W₀ takes only the self-energy's diagonal, and linearises the quasiparticle equation. The weights Z are from the runs without the basis correction.", "The DFT code gives the quasiparticle levels and their correction for the basis, and our own scripts extrapolate them in k-points and interpolate them onto a denser mesh of k-points."]}, "run_times": {"this_property": ["G₀W₀@HSE06 quasiparticle energies with their ground state, 2 runs (6 atoms, 233 bands, 100 eV screening cutoff): 17 s (5×5×5 k-mesh) and 42 s (6×6×6 k-mesh) on 16 vCPUs (AMD EPYC).", "r²SCAN single point with band energies, 2 runs (6 atoms, 256 k-points): 7 s (bands at 2 k-points) and 8 s (bands at 67 k-points) on 4 vCPUs (AMD EPYC).", "G₀W₀@HSE06 quasiparticle energies without the basis correction, with their ground state (6 atoms, 6×6×6 k-mesh, 233 bands, 100 eV screening cutoff): 4.1 min on 4 vCPUs (Intel Xeon).", "G₀W₀@HSE06 quasiparticle energies with the basis correction, with their ground state (6 atoms, 6×6×6 k-mesh, 176 bands, 100 eV screening cutoff): 3.5 min on 4 vCPUs (Intel Xeon).", "r²SCAN+SOC single point with band energies (6 atoms, 6×6×6 k-mesh, with a search for the band edges over many further k-points): 7 s on 16 vCPUs (AMD EPYC).", "Together these used 49 vCPU-minutes."]}}